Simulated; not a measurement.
{"formula": "K3FeF6", "space_group": "Fm-3m", "property": "altermagnetism and spin splitting", "method": {"name": "r²SCAN+U (U = 2.5 eV on Fe)", "program": "dft", "known_error": "Its classing of a given order agreed with a second analysis for all 137 antiferromagnets in our tests, so it is as sure as the calculated order and structure."}, "notes": ["These values belong to the calculated collinear order, which may well not be the real one, and another order would have others.", "In the calculated order, spins are opposed in half of the Fe–Fe pairs at 6.21 Å and in all at 8.79 Å. The real crystal's pattern can be another.", "The remaining notes are on the crystal's structure and ground state.", "In our tests on five chlorides and bromides, the gap in r²SCAN with a U was up to 1.5 eV too narrow. We have tested no fluoride, whose gap may be several eV too narrow.", "r²SCAN+U can choose the wrong magnetic order, or give one to a crystal that really has none."], "caution": "The crystal's structure or ground state is in some doubt; see the notes after the results.", "values": {"is_altermagnet": false, "largest_spin_moment_within_a_sphere_μB": 4.09}, "structure": {"cell": {"a": 8.787}, "sites": [["K", "4a", 0, 0, 0], ["K", "8c", 0.25, 0.25, 0.25], ["Fe", "4b", 0.5, 0.5, 0.5], ["F", "24e", 0.28, 0, 0]], "relaxed_in": "r²SCAN+U (U = 2.5 eV on Fe)", "starting_structure": "a calculated one from the Materials Cloud three-dimensional crystals database, as copied in the data set Massive Atomic Diversity"}, "ground_state": {"method": "r²SCAN+U", "program": "dft", "energy_above_hull_meV_per_atom": 34, "magnetic_order": "antiferromagnetic", "kind_of_order_is_decided_in_this_method": false}, "notes_on_the_results": {"notes": ["It isn't an altermagnet, since a translation takes one spin's atoms to the other's, which makes the two spins' bands the same at every k-point. None of the orders that were searched is one.", "The remaining notes are on the crystal's structure and ground state.", "The crystal lies 34 meV per atom above another structure of this formula, one built by analogy with a form of Na₃FeF₆, in space group P2_1/c.", "The magnetic order is undecided, since the lowest states are too close to rank with confidence.", "The gap depends on the order: in r²SCAN+U and on the same k-points, another state, with a net moment of 5.0 μB per formula unit, has a gap that is 0.13 eV narrower."]}}